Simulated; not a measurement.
{"formula": "La2Ti2O7", "space_group": "Cmc2_1", "property": "electronic permittivity and Born charges", "method": {"name": "HSE06 perturbation theory, with the ions held, on the structure from r²SCAN", "program": "dft", "known_error": "In our tests of HSE06 on 19 crystals without moments, the electronic permittivity was typically 2% from the measured one, and at worst 35% too low."}, "notes": ["The indices and the reflectance, at normal incidence, hold well below the gap and above the vibrations, and the polarisability is by Clausius and Mossotti's relation. A single permittivity is a mean over directions, and the single index and the reflectance follow from the mean electronic permittivity. The principal indices are listed lowest first, and the birefringence is their spread.", "Tensors have x along a and y in the plane of a and b, and a Born tensor is that of the atom at its site's listed position, with a row for each direction of the field. An element's sites are numbered in the structure's order.", "The structure's stability wasn't tested in HSE06.", "The remaining notes are on the crystal's structure and ground state.", "A real form can lie above another if it is made at high pressure or temperature. DFT can also misrank two forms, as r²SCAN puts rutile above anatase, and hcp Co above bcc.", "In a wide-gap oxide of Ti, V, Nb, Ta, Mo or W, the gap in r²SCAN is typically 0 to 15% below the measured edge of absorption, by our tests."], "caution": "The crystal's structure or ground state is in some doubt; see the notes after the results.", "values": {"electronic_permittivity": 4.71, "refractive_index": 2.17, "principal_refractive_indices": [2.127, 2.182, 2.202], "birefringence": 0.076, "reflectance_below_the_gap": 0.136, "electronic_polarisability_Å3_per_formula_unit": 18.4, "electronic_permittivity_tensor": [[4.85, 0, 0], [0, 4.52, 0], [0, 0, 4.76]], "born_charges_e": [{"site": "La1", "mean": 4.18, "tensor": [[4.53, 0, 0], [0, 3.86, -0.22], [0, -0.36, 4.15]]}, {"site": "La2", "mean": 4.45, "tensor": [[4.51, 0, 0], [0, 4.26, 0.56], [0, 0.26, 4.59]]}, {"site": "Ti1", "mean": 5.42, "tensor": [[5.8, 0, 0], [0, 5.38, 0.18], [0, -0.4, 5.09]]}, {"site": "Ti2", "mean": 5.31, "tensor": [[5.58, 0, 0], [0, 4.71, -0.19], [0, 0, 5.65]]}, {"site": "O1", "mean": -2.85, "tensor": [[-4.63, 0, 0], [0, -1.71, -0.01], [0, 0, -2.2]]}, {"site": "O2", "mean": -2.84, "tensor": [[-4.76, 0, 0], [0, -2.04, -0.1], [0, -0.22, -1.73]]}, {"site": "O3", "mean": -2.84, "tensor": [[-2.43, 0, 0], [0, -3.14, 0.35], [0, 0.5, -2.94]]}, {"site": "O4", "mean": -2.59, "tensor": [[-2.01, 0, 0], [0, -2.33, -0.92], [0, -0.95, -3.44]]}, {"site": "O5", "mean": -2.5, "tensor": [[-1.62, 0, 0], [0, -3.19, -1.24], [0, -1.25, -2.69]]}, {"site": "O6", "mean": -2.94, "tensor": [[-2.48, 0, 0], [0, -3.03, 0.98], [0, 1.06, -3.32]]}, {"site": "O7", "mean": -2.8, "tensor": [[-2.49, 0, 0], [0, -2.77, 0.84], [0, 0.89, -3.15]]}]}, "structure": {"cell": {"a": 3.907, "b": 25.594, "c": 5.584}, "sites": [["La", "4a", 0, 0.0524, 0], ["La", "4a", 0, 0.2021, 0.4176], ["Ti", "4a", 0, 0.337, 0.4587], ["Ti", "4a", 0, 0.4391, 0.9979], ["O", "4a", 0, 0.0497, 0.5283], ["O", "4a", 0, 0.1535, 1.0007], ["O", "4a", 0, 0.2805, 0.6738], ["O", "4a", 0, 0.2977, 0.194], ["O", "4a", 0, 0.3829, 0.8102], ["O", "4a", 0, 0.4077, 0.3177], ["O", "4a", 0, 0.4889, 0.7384]], "relaxed_in": "r²SCAN", "starting_structure": "a calculated one from the Materials Project"}, "ground_state": {"method": "r²SCAN", "program": "dft", "energy_above_hull_meV_per_atom": 6, "magnetic_order": "none"}, "notes_on_the_results": {"notes": ["The remaining notes are on the crystal's structure and ground state.", "The crystal lies 6 meV per atom above another structure of this formula, a measured one (COD 1001022) in space group P2_1."]}, "run_times": {"this_property": ["HSE06 single point (22 atoms, 15 k-points): 1.7 min on 16 vCPUs (AMD EPYC).", "HSE06 DFPT permittivity and Born charges with their ground state (22 atoms, 15 k-points): 6.9 min on 16 vCPUs (Intel Xeon).", "Together these used 2.3 vCPU-hours."]}}